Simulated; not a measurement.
{"formula": "Au3In2Sn2", "space_group": "C2/m", "property": "electric field gradients and quadrupole couplings", "method": {"name": "r²SCAN", "program": "dft", "known_error": "These runs use's own PAW data, which differ from the ground state's."}, "notes": ["The gradients are for atoms at rest. Vzz is the tensor's principal value of largest size. A coupling is the size of eQVzz/h, for the isotope's tabulated quadrupole moment Q (Stone, IAEA, INDC(NDS)-0833, 2021). A site's number counts its element's sites in the structure's order.", "Spin–orbit coupling is left out, which can move the gradients at and beside Au, In and Sn. In our tests it moved some heavy elements' by next to nothing, and Bi's in Bi₂Se₃ by over half."], "caution": "Some of these results are doubtful; see the notes after them.", "structure": {"cell": {"a": 13.593, "b": 3.779, "c": 6.462, "beta": 90.9}, "sites": [["Au", "2a", 0, 0, 0], ["Au", "4i", 0.2541, 0, 0.3186], ["In", "4i", 0.3507, 0, 0.9222], ["Sn", "4i", 0.0944, 0, 0.6217]], "relaxed_in": "r²SCAN", "starting_structure": "a calculated one from the Alexandria database"}, "values": {"sites": {"Au1": {"Vzz_1e21_V_per_m2": -20.4, "asymmetry": 0.08, "Vzz_axis": "at 18° to its shortest bond (to Sn)", "isotope": "197Au", "quadrupole_coupling_size_MHz": 269, "highest_NQR_line_MHz": 135}, "Au2": {"Vzz_1e21_V_per_m2": 6.82, "asymmetry": 0.36, "Vzz_axis": "along b", "isotope": "197Au", "quadrupole_coupling_size_MHz": 90.2, "highest_NQR_line_MHz": 46.1}, "In": {"Vzz_1e21_V_per_m2": 6.44, "asymmetry": 0.34, "isotope": "115In", "quadrupole_coupling_size_MHz": 120, "highest_NQR_line_MHz": 19.8}, "Sn": {"Vzz_1e21_V_per_m2": -12.6, "asymmetry": 0.79}}}, "ground_state": {"method": "r²SCAN", "program": "dft", "energy_above_hull_meV_per_atom": 79, "magnetic_order": "none"}, "notes_on_the_results": {"notes": ["By Löwdin's projections in the DFT code, Au1's d orbitals hold 9.62 electrons, and dxy + dx²−y² − (dxz + dyz)/2 − dz² is +0.03, with z along the axis of Vzz; Au2's d orbitals hold 9.63 electrons, and dxy + dx²−y² − (dxz + dyz)/2 − dz² is 0.00, with z along the axis of Vzz. These counts move charge from anions to cations, so they compare only between sites with like neighbours, and to about 0.03 electron. A positive imbalance makes Vzz more positive, but uneven p orbitals, which aren't counted, often outweigh it.", "The gradient at Au1 and Au2 is less sure than the known error says. Those of linear gold(I) were 11 to 38% too small, and those of square-planar gold(III) up to 1.9 mm/s off, most of all where the measured one is near zero.", "At In and Sn, a coarser mesh of k-points may change the gradient by up to a quarter, or by 0.04 × 10²¹ V/m² where it is small."]}, "run_times": {"this_property": ["r²SCAN single point with electric field gradients (7 atoms, 2,520 k-points): 29 s on 16 vCPUs (Intel Xeon).", "r²SCAN single point with electric field gradients on a coarser k-mesh as a check (7 atoms, 1,250 k-points): 1.7 min on 4 vCPUs (Intel Xeon).", "r²SCAN single point (7 atoms, 600 k-points): 23 s on 16 vCPUs (Intel Xeon).", "Together these used 21 vCPU-minutes."]}}